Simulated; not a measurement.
{"formula": "C10H14Cl2CoN2O2", "space_group": "P-1", "property": "effective masses", "method": {"name": "r²SCAN+rVV10 without spin–orbit coupling or phonons, as the bare bands' conductivity masses, averaged over each edge's carriers at 300 K", "program": "The DFT code and BoltzTraP2 26.3.1"}, "notes": ["A carrier's mass is the harmonic mean over directions.", "The distance to the next band is the least at one k-point, among the states within 0.1 eV of the edge.", "The moments are held in their order, which a real crystal may have lost at 300 K. Another order, even of nearly the same energy, can halve or double a heavy mass.", "Values are capped at 50 mₑ. A heavier mass is only rough, and the interpolation's noise can make it far too light.", "The remaining notes are on the crystal's structure and ground state.", "Without a U, the gap in r²SCAN+rVV10 of a compound with moments on an open d shell can be several times too narrow.", "r²SCAN+rVV10 can choose the wrong magnetic order, or give one to a crystal that really has none."], "caution": "Some of these results are doubtful; see the notes after them.", "structure": {"cell": {"a": 6.098, "b": 6.448, "c": 8.397, "alpha": 108.15, "beta": 103.51, "gamma": 97.77}, "sites": [["N", "2i", 0.0284, 0.148, 0.2672], ["H", "2i", 0.0895, 0.3827, 0.7628], ["H", "2i", 0.2475, 0.4074, 0.047], ["H", "2i", 0.2975, 0.7878, 0.4564], ["H", "2i", 0.3246, 0.9267, 0.7736], ["H", "2i", 0.3834, 0.2327, 0.333], ["H", "2i", 0.4161, 0.2469, 0.0038], ["H", "2i", 0.4398, 0.3916, 0.6555], ["Co", "1a", 0, 0, 0], ["C", "2i", 0.0733, 0.3165, 0.6241], ["C", "2i", 0.1425, 0.7755, 0.4979], ["C", "2i", 0.1579, 0.8555, 0.6747], ["C", "2i", 0.2378, 0.2349, 0.386], ["C", "2i", 0.2675, 0.3223, 0.5643], ["O", "2i", 0.2746, 0.2591, 0.0395], ["Cl", "2i", 0.2739, 0.7622, 0.0704]], "relaxed_in": "r²SCAN+rVV10", "starting_structure": "a measured one from the Crystallography Open Database"}, "values": {"electron_mass_mₑ": "over 50", "electron_masses_by_direction_mₑ": {"at 6° from c": "over 50", "at 19° from [110]": "over 50", "at 4° from [1−10]": "over 50"}, "electron_density_of_states_mass_mₑ": 18, "effective_density_of_conduction_states_at_300_K_per_cm3": 1.9e+21, "distance_to_the_next_conduction_band_of_its_spin_eV": 1.08, "hole_mass_mₑ": 45, "hole_masses_by_direction_mₑ": {"at 2° from c": 18, "at 3° from the normal to the bc plane": "over 50", "at 14° from the normal to the ac plane": "over 50"}, "hole_density_of_states_mass_mₑ": 14, "effective_density_of_valence_states_at_300_K_per_cm3": 1.4e+21, "distance_to_the_next_valence_band_of_its_spin_eV": 0.1}, "ground_state": {"method": "r²SCAN+rVV10", "program": "dft", "energy_above_hull_meV_per_atom": 167, "magnetic_order": "antiferromagnetic"}, "notes_on_the_results": {"notes": ["Electrons: 79 mₑ at 6° from c, 340 at 19° from [110] and 710 at 4° from [1−10], with a harmonic mean of 180. Their density-of-states mass, with all bands and valleys, is 18.0 mₑ. At the edge's own wavevector, the next band of its spin lies 1.15 eV higher. Among the states within 0.1 eV of the edge, that vertical distance falls to about 1.08 eV.", "Holes: 17.5 mₑ at 2° from c, 160 at 3° from the normal to the bc plane and 410 at 14° from the normal to the ac plane, with a harmonic mean of 45.5. Their density-of-states mass, with all bands and valleys, is 14.3 mₑ. At the edge's own wavevector, the next band of its spin lies 0.14 eV lower. Among the states within 0.1 eV of the edge, that vertical distance falls to about 0.10 eV.", "The gap of these bands, 1.77 eV, is well under HSE06's, 4.34, but HSE06 can overstate the gaps of such compounds, so either may be the nearer.", "The magnetic cell is twice as large as the crystal's primitive cell. That folds the bands, so the next band can be the same one, brought from another wavevector.", "The remaining notes are on the crystal's structure and ground state.", "Its volume ends 6% smaller than in the measured structure from which it began. The calculation leaves out thermal and zero-point expansion."], "on_the_method": {"known_error": "We have no test on magnets or on crystals of molecules or on bands as narrow as its electrons' and holes', whose masses depend strongly on the functional, and whose real carriers often hop as small polarons."}}, "run_times": {"this_property": ["r²SCAN+rVV10 single point with band energies, 4 runs (62 atoms, 72 k-points, spin-polarised): from 72 s (bands at 40 k-points) to 2.5 min (bands at 320 k-points) on 16 vCPUs (AMD EPYC), summing to 7.2 min.", "BoltzTraP2, band interpolation and Boltzmann transport (62 atoms, 8 bands, 61 irreducible k-points): 3 s on 4 vCPUs (AMD EPYC).", "Together these used 1.9 vCPU-hours."]}}